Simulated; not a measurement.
{"formula": "Nb3AsTe3", "space_group": "P6_3/m", "property": "surface energy and work function", "of": {"face": "(0 0 0 1)", "termination": "Nb3AsTe3, with Nb3AsTe3 at 1.79 Å beneath it as cut"}, "method": {"name": "r²SCAN on a slab", "program": "dft", "known_error": "In our r²SCAN tests, work functions were 0.2 eV too low on average and up to 0.7 (37 faces of 16 crystals), and five elements' mean surface energies within 21% of measurement; compounds' are untested."}, "notes": ["The surface stress is rough: in our test on one face of a metal, it went from 0.8 to 1.9 N/m with the mesh and the thickness.", "The cut breaks 6.3 Nb–As (2.67 Å), 6.3 Nb–Te (2.80 Å) and 3.1 Nb–Nb (3.15 Å) bonds per nm², for the two new faces together.", "The slab is bare and stoichiometric. A learned potential (PET-OMat) chose its cut and starting positions, from which r²SCAN relaxed it. A reconstruction may have been missed, and no other thickness was tried.", "The values leave out spin–orbit coupling."], "caution": "Some of these results are doubtful; see the notes after them.", "structure": {"cell": {"a": 10.495, "c": 3.581}, "sites": [["Nb", "6h", 0.5043, 0.1256, 0.25], ["As", "2c", "1/3", "2/3", 0.25], ["Te", "6h", 0.3305, 0.2788, 0.25]], "relaxed_in": "r²SCAN", "starting_structure": "a calculated one from the Materials Project", "slab": {"atoms": 42, "thickness_A": 10.7, "surface_cell": {"a": 10.49, "b": 10.49, "gamma": 120.0}}}, "values": {"surface_energy_J_per_m2": 0.89, "work_function_eV": null, "tensile_surface_stress_averaged_over_directions_N_per_m": -0.2, "outer_atoms_move_out_from_slab_middle_A": {"Nb": -0.34, "As": 0.0, "Te": 0.6}}, "ground_state": {"method": "r²SCAN", "program": "dft", "energy_above_hull_meV_per_atom": 0, "magnetic_order": "none"}, "notes_on_the_results": {"notes": ["The crystal has next to no gap, but the slab has one of 0.21 eV, and its Fermi level is taken at the middle of that. So its levels are unreliable, and aren't given as values."]}, "run_times": {"this_property": ["The learned potential PET-OMat, first guess at the structure, which DFT may not use (14 atoms): 9 s on 4 vCPUs (AMD EPYC).", "The learned potential PET-OMat, screening and relaxations of candidate slabs, 3 runs (at most 112 atoms): from 32 s (1 face) to 11 min (11 faces) on 16 vCPUs (AMD EPYC), summing to 13 min.", "r²SCAN relaxation in a fixed cell, 4 runs (cell with vacuum): from 44 s (42 atoms, 16 k-points, 8 steps) to 66 s (28 atoms, 22 k-points, 6 steps) on 16 vCPUs (AMD EPYC), summing to 3.5 min.", "r²SCAN single point, 6 runs: from 18 s (14 atoms, 684 k-points) to 54 s (28 atoms, 48 k-points, cell with vacuum) on 16 vCPUs (AMD EPYC), summing to 3.5 min.", "r²SCAN single point (14 atoms, 768 k-points): 24 s on 16 vCPUs (AMD EPYC).", "r²SCAN single point with band energies (42 atoms, 36 k-points, bands at 6 k-points, cell with vacuum): 39 s on 16 vCPUs (AMD EPYC).", "Together these used 5.5 vCPU-hours.", "These runs were for 4 cuts of its faces together."]}}